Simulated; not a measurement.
{"series": "Planar faults in wurtzite BeO", "what_changes": "the fault or slip", "about": "These values are gathered from the members' own records, and the series may have further members that aren't given here. A pair of members is compared in the methods that have both. The methods disagree on it if two put it in opposite orders, each by more than any stated margin, and it's otherwise too close to tell if one is within that margin. Signs are counted likewise. A percentage is null where the mean size is within the margin. Agreement between methods doesn't show that they're right.", "quantities": [{"quantity": "the fault's energy, in mJ/m²", "methods_and_checks": [{"for": ["I1 stacking fault on (0 0 0 1)", "I2 stacking fault on (0 0 0 1)", "I3 (T2) stacking fault on (0 0 0 1)", "extrinsic stacking fault on (0 0 0 1)", "inclusion of four cubically stacked layers on (0 0 0 1)"], "about": "r²SCAN relaxed a member in the DFT code, with plane waves and PAW, and any other functional is a single point on that structure, scaled to its own volume but for HSE06 and TASK. Against measured intrinsic, I2 and single Shockley faults in 20 semiconductors, the median error was 10% (6 mJ/m²) in r²SCAN, 11% in HSE06, 18% in PBEsol and 29% in LDA. r²SCAN missed by a factor of 1.7 to 4.6 in ZnO, where it was low, and in GaN, InN, BeO, ZnS and ZnSe, where it was high. Other stackings' energies weren't checked."}, {"for": ["inversion domain boundary of the type IDB* on (1 0 -1 0)", "inversion domain boundary of the type IDB* on (1 1 -2 0)", "prismatic stacking fault on (1 1 -2 0), with a shift of 1/2[1 -1 0 1]"], "about": "r²SCAN relaxed a member in the DFT code, with plane waves and PAW, and any other functional is a single point on that structure, scaled to its own volume but for HSE06 and TASK. Boundaries of this sort haven't been checked against measurements."}], "members": [{"member": "I1 stacking fault on (0 0 0 1)", "r2SCAN": 36.5, "HSE06": 42.4, "PBEsol": 33.6, "LDA": 31.0}, {"member": "I2 stacking fault on (0 0 0 1)", "r2SCAN": 75.6, "HSE06": 87.6, "PBEsol": 70.6, "LDA": 65.9}, {"member": "I3 (T2) stacking fault on (0 0 0 1)", "r2SCAN": 72.8, "HSE06": 84.7, "PBEsol": 67.0, "LDA": 61.9}, {"member": "extrinsic stacking fault on (0 0 0 1)", "r2SCAN": 115.0, "HSE06": 133.0, "PBEsol": 108.0, "LDA": 101.0}, {"member": "inclusion of four cubically stacked layers on (0 0 0 1)", "r2SCAN": 153.0, "HSE06": 178.0, "PBEsol": 144.0, "LDA": 135.0}, {"member": "inversion domain boundary of the type IDB* on (1 0 -1 0)", "r2SCAN": 215.0, "HSE06": 196.0, "PBEsol": 223.0, "LDA": 250.0}, {"member": "inversion domain boundary of the type IDB* on (1 1 -2 0)", "r2SCAN": 246.0, "HSE06": 224.0, "PBEsol": 255.0, "LDA": 286.0}, {"member": "prismatic stacking fault on (1 1 -2 0), with a shift of 1/2[1 -1 0 1]", "r2SCAN": 1139.0, "HSE06": 1079.0, "PBEsol": 1069.0, "LDA": 1157.0}], "agreement": {"margin": 2.0, "all methods": {"on_each_member's_sign": {"agree": 8, "disagree": 0}, "on_each_pair's_order": {"agree": 28, "disagree": 0}}, "HSE06 against r2SCAN": {"on_each_member's_sign": {"agree": 8, "disagree": 0}, "on_each_pair's_order": {"agree": 28, "disagree": 0}, "mean_difference": -3.52, "mean_absolute_difference_as_percent_of_the_mean_size": 8.5, "mean_absolute_difference_in_changes_between_members_as_percent_of_their_mean_size": 9.9}, "PBEsol against r2SCAN": {"on_each_member's_sign": {"agree": 8, "disagree": 0}, "on_each_pair's_order": {"agree": 28, "disagree": 0}, "mean_difference": -10.3, "mean_absolute_difference_as_percent_of_the_mean_size": 5.7, "mean_absolute_difference_in_changes_between_members_as_percent_of_their_mean_size": 7.2}, "LDA against r2SCAN": {"on_each_member's_sign": {"agree": 8, "disagree": 0}, "on_each_pair's_order": {"agree": 28, "disagree": 0}, "mean_difference": 4.36, "mean_absolute_difference_as_percent_of_the_mean_size": 7.4, "mean_absolute_difference_in_changes_between_members_as_percent_of_their_mean_size": 8.2}}}, {"quantity": "the narrowing of the gap in the repeated cell, in eV", "methods_and_checks": ["Repeating the fault confines an edge that it doesn't bind, which lessens a narrowing or makes it negative. A lone fault has no such part. r²SCAN relaxed a member in the DFT code, with plane waves and PAW, and any other functional is a single point on that structure, scaled to its own volume but for HSE06 and TASK. Against 12 measured falls of an exciton's energy at stacking faults, HSE06's narrowing had a median error of 23% (0.03 eV). It was within 15% for six of seven faults in 4H-SiC and 78% too large for the (4,1) fault, and 31 to 52% too small in GaN, ZnO and GaAs. Other boundaries' levels weren't checked. Cells half as long again moved five narrowings by 0.02 eV (14%) on average, and more than doubled 3C-SiC's, which is polar."], "members": [{"member": "I1 stacking fault on (0 0 0 1)", "HSE06": 0.019, "r2SCAN": 0.019, "TASK": 0.025}, {"member": "I2 stacking fault on (0 0 0 1)", "HSE06": 0.058, "r2SCAN": 0.061, "TASK": 0.074}, {"member": "I3 (T2) stacking fault on (0 0 0 1)", "HSE06": 0.06, "r2SCAN": 0.061, "TASK": 0.076}, {"member": "extrinsic stacking fault on (0 0 0 1)", "HSE06": 0.447, "r2SCAN": 0.351, "TASK": 0.393}, {"member": "inclusion of four cubically stacked layers on (0 0 0 1)", "HSE06": 0.65, "r2SCAN": 0.55, "TASK": 0.609}, {"member": "inversion domain boundary of the type IDB* on (1 0 -1 0)", "HSE06": 0.052, "r2SCAN": 0.058, "TASK": 0.047}, {"member": "inversion domain boundary of the type IDB* on (1 1 -2 0)", "HSE06": 0.063, "r2SCAN": 0.07, "TASK": 0.057}, {"member": "prismatic stacking fault on (1 1 -2 0), with a shift of 1/2[1 -1 0 1]", "HSE06": 0.309, "r2SCAN": 0.349, "TASK": 0.248}], "agreement": {"margin": 0.01, "all methods": {"on_each_member's_sign": {"agree": 8, "disagree": 0}, "on_each_pair's_order": {"agree": 21, "disagree": 0, "too_close_to_tell": 7}}, "r2SCAN against HSE06": {"on_each_member's_sign": {"agree": 8, "disagree": 0}, "on_each_pair's_order": {"agree": 22, "disagree": 0, "too_close_to_tell": 6}, "mean_difference": -0.0174, "mean_absolute_difference_as_percent_of_the_mean_size": 15.3, "mean_absolute_difference_in_changes_between_members_as_percent_of_their_mean_size": 21.2}, "TASK against HSE06": {"on_each_member's_sign": {"agree": 8, "disagree": 0}, "on_each_pair's_order": {"agree": 22, "disagree": 0, "too_close_to_tell": 6}, "mean_difference": -0.0161, "mean_absolute_difference_as_percent_of_the_mean_size": 12.4, "mean_absolute_difference_in_changes_between_members_as_percent_of_their_mean_size": 14.4}}}]}